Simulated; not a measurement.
{"formula": "Cs2K2PuO6", "space_group": "C2/m", "property": "refractive index and optical absorption", "method": {"name": "r²SCAN by independent particles, moved to HSE06's gap, without excitons, local fields, phonons or spin–orbit coupling", "program": "dft", "known_error": "In our tests on 54 crystals with direct gaps over 1.2 eV, it missed the refractive index measured below the gap by 3% on average, while Abbe numbers were about a quarter too high, and absorption near the edge was often only half the measured."}, "notes": ["The onsets share the error of HSE06's gap. In our three tests on gaps that end in an empty f level, HSE06 without spin–orbit coupling lay 0 to 1.1 eV above the measured optical gap.", "Coordinates of k are in the reciprocal axes of the conventional cell.", "The remaining notes are on the crystal's structure and ground state.", "The ground state's two gaps alone don't show whether spin–orbit coupling has inverted the bands.", "Where empty 5f levels set the gap, that in r²SCAN can be far narrower than a hybrid functional's, and we haven't tested it against measurement.", "With spin–orbit coupling a gap in r²SCAN is usually too narrow, unless the bands are inverted, so it needn't be nearer the real one than the gap without."], "caution": "Some of these results are doubtful; see the notes after them.", "values": {"refractive_index_at_long_wavelengths": 1.83, "electronic_permittivity": 3.36, "refractive_index_at_589_nm": 1.9, "refractive_index_at_589_nm_by_polarisation": {"at 7° from a": 1.88, "nearly perpendicular to the ab plane": 1.91, "along b": 1.91}, "birefringence_at_long_wavelengths": 0.026, "birefringence_at_589_nm": 0.031, "abbe_number": null, "onset_of_direct_absorption_at_1_per_μm_eV": 3.8, "onset_above_band_gap_eV": 1.18, "onset_of_direct_absorption_at_10_per_μm_eV": 3.96, "direct_absorption_at_589_nm_per_μm": 0, "efficiency_of_an_ideal_solar_cell_0.5_μm_thick_by_direct_absorption_percent": 1.5}, "structure": {"cell": {"a": 6.785, "b": 10.812, "c": 6.997, "beta": 110.19}, "sites": [["Cs", "4g", 0, 0.1847, 0], ["K", "4h", 0, 0.3438, 0.5], ["Pu", "2c", 0, 0, 0.5], ["O", "4i", 0.1754, 0, 0.3242], ["O", "8j", 0.1784, 0.13, 0.6694]], "relaxed_in": "r²SCAN", "starting_structure": "a calculated one from the Alexandria database"}, "ground_state": {"method": "r²SCAN", "program": "dft", "energy_above_hull_meV_per_atom": 105, "magnetic_order": "none"}, "notes_on_the_results": {"notes": ["Every transition is moved up by 1.85 eV, which makes the least direct gap 2.62 eV, as in HSE06. That is also its band gap, to within 0.02 eV.", "The transition across r²SCAN's least direct gap, at a point near k = (0.36, 0, 0.37), is forbidden or nearly so: its Kane energy 2|p|²/m is under 0.01 eV. No transition at that point up to 3.0 eV higher has a mean Kane energy of 1 eV.", "Direct absorption that is under 1 per μm, but can still matter in a thick piece, begins at the least direct gap of 2.62 eV.", "The polarisations' onsets lie close together: their spread, from where one reaches 1 per μm to where all do, is 0.07 eV.", "Up to 10 eV, the mean ε₂, smoothed by 0.1 eV, has peaks of 7.2 at 4.2 eV, 3.5 at 6.5 eV, 6.6 at 7.3 eV and 7.1 at 8.5 eV.", "The mean index rises by 0.0588 from 656 to 486 nm, for an Abbe number of 15.3, which doesn't count, since the crystal absorbs at or near those wavelengths.", "Sunlight (AM1.5G) offers 4.9 mA/cm² above the band gap of 2.61 eV, of which a film 500 nm thick on a mirror, with no reflection at its front, absorbs 0.7. With only the radiative loss of a perfect absorber with that gap, a film's efficiency would be 1.5%. That is as uncertain as the absorption near the edge.", "The shift exceeds the gap that it corrects, so the strength of the absorption near the edge is uncertain. If p, d or f levels of Pu form a band edge, spin–orbit coupling mixes them, which can brighten a weak or forbidden transition, though not one that parity forbids. r²SCAN misplaces the f levels of Pu, so the transitions from or to them are unreliable.", "Spin–orbit coupling, which is left out, narrows the least direct gap by 0.42 eV, and may move the onsets by as much. A solar cell's efficiency could be far from this one."]}, "run_times": {"this_property": ["HSE06 single point with band energies (11 atoms, 64 k-points, bands at 2 k-points): 2.1 min on 16 vCPUs (Intel Xeon).", "r²SCAN single point with independent-particle optics, 2 runs (11 atoms, 160 k-points): 48 s (1 k-point for the optics, 29 empty bands) and 16 min (58 empty bands, k·p interpolation between the k-points) on 4 vCPUs (Intel Xeon).", "Together these used 98 vCPU-minutes."]}}